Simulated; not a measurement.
{"formula": "Mn5(SO4)(OH)8", "space_group": "P-1", "property": "effective masses", "method": {"name": "r²SCAN+U without spin–orbit coupling or phonons, as the bare bands' conductivity masses, averaged over each edge's carriers at 300 K", "program": "The DFT code and BoltzTraP2 26.3.1"}, "notes": ["A carrier's mass is the harmonic mean over directions.", "The distance to the next band is the least at one k-point, among the states within 0.1 eV of the edge.", "The moments are held in their order, which a real crystal may have lost at 300 K. Another order, even of nearly the same energy, can halve or double a heavy mass.", "Values are capped at 50 mₑ. A heavier mass is only rough, and the interpolation's noise can make it far too light.", "These masses can depend strongly on the U, and with the same U two codes differed by a quarter in one of our tests. Real carriers in such a crystal may hop as small polarons, which are left out.", "The remaining notes are on the crystal's structure and ground state.", "In our tests on oxides of divalent Mn or Ni, the gap in r²SCAN with a U was mostly too narrow, by up to 1.8 eV.", "r²SCAN+U can choose the wrong magnetic order, or give one to a crystal that really has none."], "caution": "Some of these results are doubtful; see the notes after them.", "values": {"electron_mass_mₑ": 0.48, "electron_masses_by_direction_mₑ": {"at 16° from [101]": 0.5, "across that direction": 0.47}, "electron_density_of_states_mass_mₑ": 0.47, "effective_density_of_conduction_states_at_300_K_per_cm3": 8.2e+18, "distance_to_the_next_conduction_band_of_its_spin_eV": 0.94, "hole_mass_mₑ": 23, "hole_masses_by_direction_mₑ": {"at 18° from [111]": 12, "at 10° from [11−1]": 32, "at 15° from [1−10]": "over 50"}, "hole_density_of_states_mass_mₑ": 9.2, "effective_density_of_valence_states_at_300_K_per_cm3": 7e+20, "distance_to_the_next_valence_band_of_its_spin_eV": 0.03}, "structure": {"cell": {"a": 7.588, "b": 8.543, "c": 8.516, "alpha": 98.41, "beta": 102.28, "gamma": 100.97}, "sites": [["Mn", "2i", 0.0176, 0.1818, 0.064], ["Mn", "2i", 0.0151, 0.5859, 0.19], ["Mn", "2i", 0.0115, 0.3067, 0.4471], ["Mn", "2i", 0.3204, 1.007, 0.3629], ["Mn", "2i", 0.2987, 0.111, 0.7509], ["H", "2i", 0.0448, 0.9399, 0.4513], ["H", "2i", 0.2728, 0.5752, 0.4859], ["H", "2i", 0.2764, 0.4482, 0.0834], ["H", "2i", 0.2763, 0.7808, 0.1227], ["H", "2i", 0.2797, 0.0409, 0.0171], ["H", "2i", 0.2883, 0.2853, 0.3115], ["H", "2i", 0.2849, 0.4015, 0.7133], ["H", "2i", 0.4465, 0.7424, 0.3884], ["S", "2i", 0.3988, 0.7332, 0.8407], ["O", "2i", 0.1447, 0.548, 0.4257], ["O", "2i", 0.1429, 0.4264, 0.057], ["O", "2i", 0.1485, 0.9232, 0.5297], ["O", "2i", 0.1734, 0.8109, 0.1617], ["O", "2i", 0.1711, 0.0432, 0.9342], ["O", "2i", 0.1837, 0.1978, 0.3065], ["O", "2i", 0.1778, 0.3115, 0.6941], ["O", "2i", 0.1898, 0.6929, 0.7969], ["O", "2i", 0.4629, 0.7371, 0.0182], ["O", "2i", 0.4674, 0.8957, 0.8028], ["O", "2i", 0.463, 0.6085, 0.743], ["O", "2i", 0.4859, 0.1475, 0.5997]], "relaxed_in": "r²SCAN+U (U = 1.7 eV on Mn)", "starting_structure": "a calculated one from the Materials Project"}, "ground_state": {"method": "r²SCAN+U", "program": "dft", "energy_above_hull_meV_per_atom": 3, "magnetic_order": "antiferromagnetic"}, "notes_on_the_results": {"notes": ["Holes: 11.6 mₑ at 18° from [111], 31.9 at 10° from [11−1] and 74 at 15° from [1−10], with a harmonic mean of 22.9. Their density-of-states mass, with all bands and valleys, is 9.19 mₑ. At the edge's own wavevector, the next band of its spin lies 0.05 eV lower. Among the states within 0.1 eV of the edge, that vertical distance falls to about 0.03 eV.", "The magnetic cell is twice as large as the crystal's primitive cell. That folds the bands, so the next band can be the same one, brought from another wavevector."], "on_the_method": {"known_error": "We have no test on magnets or on bands as narrow as its holes', whose masses depend strongly on the functional and the U, and whose real carriers often hop as small polarons."}}, "run_times": {"this_property": ["r²SCAN+U single point with band energies, 8 runs (104 atoms, 48 k-points, spin-polarised): from 2.3 min (bands at 31 k-points) to 8.6 min (bands at 160 k-points) on 16 vCPUs (AMD EPYC), summing to 48 min.", "BoltzTraP2, band interpolation and Boltzmann transport (104 atoms, 20 bands, 424 irreducible k-points): 8 s on 4 vCPUs (AMD EPYC).", "Together these used 13 vCPU-hours."]}}